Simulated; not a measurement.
{"formula": "C3H7N4Cl", "space_group": "C2/c", "property": "orbital make-up of the electronic states", "method": {"name": "r²SCAN+rVV10, with Löwdin's projections of the states", "program": "our DFT code", "known_error": "In our tests on 61 crystals, our DFT code and VASP agreed within 0.05 eV on a centre and 1 point on a share nine times in ten, but another choice of orbitals often changes a share by 10 to 60% of itself, and typically moves a centre by 0.1 eV, or by 0.3 for an early metal's d and 0.7 for a metal's p."}, "notes": ["Our DFT code projects the states on free atoms' orbitals, made orthogonal by Löwdin's method, and our own script averages over energy, so counts and shares are approximate.", "A shell's centre is the mean energy of the middle 80% of its filled states, over all its element's atoms, and its marks are the means around their 10% and 90% points. Its count includes its share of the bonds, so a formally empty shell has one too.", "What a shell has below the lowest energy that is counted, as in the 2s bands of N, O and F, is left out, so its count can be short.", "Energies are from the valence-band top, and states are counted down to −12 eV. A shell may have gaps between its marks, so its centre is a mean and needn't be a level. Weight in a distant band can pull a mark far out, and the centre too.", "The shares of the highest filled and the lowest empty state are means over any states that are degenerate with them. Those within 0.3 eV can differ, since a flatter band nearby can outweigh that state.", "The rest of the states lies in shells that aren't named, such as most elements' outer s, or in no orbital, as between the atoms.", "The remaining notes are on the crystal's structure and ground state.", "In a crystal of molecules, the gap in r²SCAN+rVV10 was typically 35 to 45% narrower than by G₀W₀ in our tests."], "structure": {"cell": {"a": 4.573, "b": 16.177, "c": 7.646, "beta": 97.59}, "sites": [["C", "4e", 0, 0.1474, 0.25], ["C", "8f", 0.12, 0.0168, 0.3132], ["H", "4e", 0, 0.2139, 0.25], ["H", "8f", -0.007, 0.3242, 0.5695], ["H", "8f", 0.1759, 0.3587, 0.4138], ["H", "8f", 0.2472, 0.0327, 0.8808], ["N", "8f", 0.0801, 0.3768, 0.5221], ["N", "8f", 0.1875, 0.0982, 0.3505], ["Cl", "4e", 0, 0.7993, 0.25]], "relaxed_in": "r²SCAN+rVV10", "starting_structure": "a measured one from the Crystallography Open Database"}, "values": {"filled_shells": {"C 2p": {"electrons_per_atom": 2.7, "centre_eV": -5.02, "lower_mark_eV": -9.9, "upper_mark_eV": -0.4}, "H 1s": {"electrons_per_atom": 0.6, "centre_eV": -6.62, "lower_mark_eV": -9.7, "upper_mark_eV": -3.9}, "N 2p": {"electrons_per_atom": 3.4, "centre_eV": -5.23, "lower_mark_eV": -9.7, "upper_mark_eV": -0.8}, "Cl 3p": {"electrons_per_atom": 5.7, "centre_eV": -0.61, "lower_mark_eV": -1.4, "upper_mark_eV": -0.2}}, "shares_within_0.3_eV_of_the_valence_band_top_percent": {"Cl 3p": 43, "C 2p": 29, "N 2p": 26, "the rest": 2}, "shares_within_0.3_eV_of_the_conduction_band_bottom_percent": {"C 2p": 52, "N 2p": 34, "H 1s": 6, "Cl 3p": 2, "the rest": 7}, "shares_of_the_highest_filled_state_percent": {"C 2p": 68, "Cl 3p": 25, "N 2p": 6, "the rest": 1}, "shares_of_the_lowest_empty_state_percent": {"C 2p": 51, "N 2p": 33, "H 1s": 8, "Cl 3p": 1, "the rest": 7}}, "ground_state": {"method": "r²SCAN+rVV10", "program": "our DFT code", "energy_above_hull_meV_per_atom": 298, "magnetic_order": "none"}, "run_times": {"this_property": ["Our DFT code, r²SCAN+rVV10 single point with density of states (30 atoms, 144 k-points, 1,352-point k-mesh for the density of states): 52 s on 16 vCPUs (AMD EPYC)."]}}